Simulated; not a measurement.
{"formula": "TaNb2W", "space_group": "P4/mmm", "property": "plasma frequency and Fermi velocity", "method": {"name": "r²SCAN", "program": "Our DFT code and BoltzTraP2 26.3.1", "known_error": "In our tests on 28 metals, its plasma frequencies missed the measured ones by 13% in the median and were mostly too high, most of all in the magnets Fe and FeSn, at 1.7 and 2.6 times the measured."}, "notes": ["BoltzTraP2 interpolated the bands from 660 irreducible k-points. The sums over the Fermi surface are at 300 K, without spin–orbit coupling. The plasma frequency is Drude's, unscreened. All electrons are taken to have one mean free path λ, which isn't calculated. Correlations that make electrons heavier are left out."], "caution": "The crystal's structure or ground state is in some doubt; see the notes after the results.", "values": {"plasma_frequency_eV": 8.08, "rms_fermi_velocity_1e5_m_per_s": 6.38, "resistivity_times_mean_free_path_1e-16_ohm_m2": 5.21, "lowest_plasma_frequency_eV": 7.97, "highest_plasma_frequency_eV": 8.14, "resistivity_times_mean_free_path_along_best_axis_1e-16_ohm_m2": 5.04, "resistivity_times_mean_free_path_along_worst_axis_1e-16_ohm_m2": 5.6}, "structure": {"cell": {"a": 3.255, "c": 6.571}, "sites": [["Ta", "1a", 0, 0, 0], ["Nb", "2h", 0.5, 0.5, 0.2583], ["W", "1b", 0, 0, 0.5]], "relaxed_in": "r²SCAN", "starting_structure": "a calculated one from the Alexandria database"}, "ground_state": {"method": "r²SCAN", "program": "our DFT code", "energy_above_hull_meV_per_atom": 41, "magnetic_order": "none"}, "repeats": [{"of": "a sum over the Fermi surface", "report": ["Fermi surface at 300 K, on the structure that our DFT code relaxed, by BoltzTraP2 on VASP's bands in r²SCAN without spin–orbit coupling.", "The plasma frequency is 8.01 eV in the ab plane and 7.91 along c, with a root mean square of 7.98. The root-mean-square velocity is 6.30 × 10⁵ m/s. On its own k-mesh and at 300 K, this sum has 1.07 states per eV and atom at the Fermi level.", "With one mean free path for all electrons, the resistivity times that path is 5.09 × 10⁻¹⁶ Ω m² in the ab plane and 5.61 along c, with a harmonic mean of 5.25.", "Each run chooses its own uniform k-mesh, which here has 2,744 points, so part of any difference from another run may be the mesh's."], "run_times": {"this_calculation": ["BoltzTraP2, band interpolation and Boltzmann transport, 2 runs (4 atoms, 6 bands): 11 s (256 irreducible k-points) and 17 s (108 irreducible k-points) on 4 vCPUs (AMD EPYC)."]}}], "notes_on_the_results": {"notes": ["The plasma frequency is 8.14 eV in the ab plane and 7.97 along c, with a root mean square of 8.08. On their own k-mesh, these sums have 1.07 states per eV and atom at the Fermi level.", "The resistivity times λ is 5.04 × 10⁻¹⁶ Ω m² in the ab plane and 5.60 along c, with a harmonic mean of 5.21.", "The remaining notes are on the crystal's structure and ground state.", "Another structure of this formula, one from OQMD in space group F-43m, lies 21 meV per atom below the crystal."]}, "run_times": {"this_property": ["Our DFT code, r²SCAN single point with band energies, 5 runs (4 atoms, 576 k-points): from 7 s (bands at 108 k-points) to 14 s (bands at 660 k-points) on 4 vCPUs (Intel Xeon), summing to 54 s.", "BoltzTraP2, band interpolation and Boltzmann transport, 3 runs (4 atoms, 6 bands): from 14 s (256 irreducible k-points) to 18 s (660 irreducible k-points) on 4 vCPUs (AMD EPYC), summing to 47 s.", "Together these used 6.7 vCPU-minutes."]}}